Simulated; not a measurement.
{"formula": "Co2Si", "space_group": "Pnma", "property": "core-level shift in X-ray photoemission", "of": {"line": "Co 2p", "reference": "CoTe₂, in space group 164"}, "method": {"name": "r²SCAN without spin–orbit coupling, with a core electron lifted to the Fermi level on one atom in a supercell of 48 atoms, and the valence electrons relaxed (ΔSCF). Our own script subtracts the reference crystal's result", "program": "VASP 6.6.1", "known_error": "Our only tests on magnets were ten lines of Fe, Co, Ni, NiO, Co₃Sn₂S₂, CuBi₂O₄ and VN (to which r²SCAN gives moments), of which divalent Cu's lay 1.5 eV below the measured one, and the others from 0.7 below to 0.4 above, while in ionic oxides without moments most lines were about 1 eV too high."}, "notes": ["The sites of Co are numbered as the structure lists them, and a value without a site is the mean over its atoms.", "A positive shift is a higher binding energy than the reference's. The initial-state part is from the level's depth in the ground state, and the screening part is positive where the hole is screened less well than in the reference. Satellites, vibrations and surfaces are left out.", "The level's depth is from the crystal's own cell, and the screening part from two runs of the supercell with the same settings, with the hole and without. There the hole's atom is a species of its own, and the others may have softer PAW files.", "The reference was calculated at its structure as relaxed in r²SCAN+rVV10.", "The remaining notes are on the crystal's structure and ground state.", "r²SCAN puts the magnetic metals Cr, Fe and Co too low in energy beside many of their compounds, so one that has been made can seem unstable, most of all where that element is among its competing phases.", "r²SCAN can give a metal moments that are too large, or that the real one lacks, and can choose the wrong order."], "caution": "The crystal's structure or ground state is in some doubt; see the notes after the results.", "values": {"binding_energy_from_the_fermi_level_eV": 778.15, "binding_energy_shift_eV": 0.09, "initial_state_part_eV": 0.29, "screening_part_eV": -0.2, "binding_energy_from_the_fermi_level_by_site_eV": {"Co1": 778.18, "Co2": 778.12}, "binding_energy_shift_by_site_eV": {"Co1": 0.12, "Co2": 0.06}, "initial_state_part_by_site_eV": {"Co1": 0.35, "Co2": 0.23}, "screening_part_by_site_eV": {"Co1": -0.23, "Co2": -0.17}, "counted_from": "the Fermi level", "reference_counted_from": "the Fermi level"}, "structure": {"cell": {"a": 4.853, "b": 3.705, "c": 6.966}, "sites": [["Co", "4c", 0.0353, 0.25, 0.2211], ["Co", "4c", 0.1727, 0.25, 0.5633], ["Si", "4c", 0.2009, 0.25, 0.8961]], "relaxed_in": "r²SCAN", "starting_structure": "a measured one from the Crystallography Open Database"}, "ground_state": {"method": "r²SCAN", "program": "our DFT code", "energy_above_hull_meV_per_atom": 4, "magnetic_order": "ferromagnetic"}, "notes_on_the_results": {"notes": ["The spins were started in the crystal's ferromagnetic order. The reference, CoTe₂, is calculated with no moments allowed, so any shift includes what the moments themselves do. The calculated moment on Co, if it is real, would split the line into a multiplet. That is left out, since the level is averaged over both spins, so a spectrum's tallest peak may lie elsewhere. The hole changes its atom's valence moment from 1.1 to 0.3 μB at Co1 and from 0.7 to 0.2 μB at Co2. A real line then has satellites, and this is the energy of its best screened part.", "The remaining notes are on the crystal's structure and ground state.", "Learned potentials relaxed some other structures of this formula and put them higher, and DFT didn't calculate them, so one may still be lower."]}, "run_times": {"this_property": ["VASP, r²SCAN ground state with its core levels, 2 runs: 1.9 min (3 atoms, 3,600 k-points) and 7.9 min (12 atoms, 700 k-points, spin-polarised) on 16 vCPUs.", "VASP, r²SCAN ΔSCF core-level binding energy from a ground state and a core-hole run, 3 runs: from 18 min (54 atoms, 25 k-points) to 26 min (48 atoms, 45 k-points, spin-polarised) on 16 vCPUs, summing to 67 min.", "Together these used 20 vCPU-hours.", "Its runs, timed or not, include those on its reference."]}}